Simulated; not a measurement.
{"material": "amorphous Al₇₀Sr₃₀ oxide", "nominal_atomic_percent": {"Al": 29.79, "O": 57.45, "Sr": 12.77}, "how_its_cells_were_made": "The learned potential PET-MAD-S 1.6 cooled 6 melts of about 101 atoms (starting temperature 3500 to 4000 K) at 76 to 89 K/ps, with its pressure corrected to DFT's, to 45% of their starting temperature, and then to 300 K in a few ps. VASP, in r²SCAN+rVV10 without spin, then relaxed each glass's atoms and volume at 0 K. Springs kept the hot anions from pairing. So fast a quench leaves more disorder than a real glass has, and the composition may really crystallise or unmix.", "cell": "Number 2 of 6. One cell's values scatter about the glass's.", "atoms_in_the_cell": {"Al": 30, "O": 58, "Sr": 13}, "structure": {"method": "A learned potential's quench, last relaxed in r²SCAN+rVV10 by our DFT code.", "cubic_cell_side_angstrom": 11.095, "positions_angstrom": {"Al": [[6.15, 6.84, 6.22], [9.69, 7.66, 5.81], [7.33, 0.7, 7.96], [3.57, 6.22, 10.75], [3.32, 10.06, 5.46], [9.18, 0.34, 10.85], [5.75, 3.06, 9.8], [0.35, 10.34, 6.32], [10.71, 4.94, 7.2], [10.34, 0.54, 3.8], [0.9, 5.13, 1.02], [1.31, 8.07, 4.34], [0.33, 0.99, 0.77], [5.79, 9.17, 4.03], [4.66, 3.18, 3.02], [1.64, 4.18, 9.27], [8.95, 6.67, 0.52], [5.36, 9.2, 7.82], [3.75, 9.35, 10.34], [2.86, 2.78, 0.42], [6.18, 4.68, 1.08], [4.38, 4.97, 8.12], [10.92, 5.36, 4.1], [0.74, 9.9, 9.48], [8.42, 9.51, 2.29], [0.43, 7.15, 8.37], [3.13, 7.39, 6.59], [5.16, 3.81, 5.75], [5.13, 0.89, 4.66], [8.09, 0.31, 4.9]], "O": [[4.2, 9.91, 3.96], [1.44, 3.81, 11.01], [6.35, 7.7, 7.79], [7.65, 5.67, 1.16], [4.16, 2.47, 10.35], [10.82, 7.18, 4.51], [10.09, 9.25, 6.39], [6.24, 1.81, 8.71], [0.83, 10.8, 7.97], [4.11, 3.54, 7.15], [9.12, 10.23, 3.81], [8.15, 10.69, 0.97], [3.15, 5.12, 9.38], [6.81, 8.85, 2.65], [6.65, 3.19, 0.23], [2.02, 1.28, 0.56], [5.79, 4.66, 9.11], [8.26, 7.27, 10.14], [1.88, 7.68, 7.71], [0.93, 4.99, 2.78], [6.15, 4.11, 2.75], [10.18, 6.68, 7.24], [8.58, 0.32, 9.22], [9.39, 3.9, 7.58], [8.89, 1.61, 3.86], [2.48, 7.0, 5.03], [1.61, 9.59, 5.31], [4.4, 6.26, 6.95], [4.91, 5.84, 0.77], [6.48, 10.76, 4.64], [10.43, 5.75, 0.57], [8.02, 7.23, 5.77], [10.84, 10.74, 10.75], [1.47, 2.86, 8.16], [0.31, 4.58, 5.64], [6.45, 5.03, 5.99], [2.06, 9.62, 10.57], [4.47, 10.16, 8.99], [5.6, 7.55, 4.69], [3.52, 3.59, 1.78], [9.18, 8.05, 1.65], [0.27, 0.46, 2.44], [2.13, 6.33, 0.64], [3.96, 3.96, 4.45], [4.76, 1.41, 3.0], [6.67, 10.28, 7.51], [1.74, 8.43, 2.74], [8.34, 1.03, 6.52], [10.92, 8.4, 9.4], [9.93, 1.86, 0.34], [9.31, 4.81, 3.76], [4.61, 9.88, 0.68], [3.67, 0.67, 5.74], [4.06, 8.96, 6.59], [0.51, 5.38, 8.7], [5.98, 2.31, 5.28], [4.18, 7.69, 10.09], [0.03, 0.73, 5.39]], "Sr": [[10.38, 1.73, 8.04], [8.57, 8.92, 8.37], [3.31, 6.02, 2.98], [6.21, 7.96, 0.33], [0.46, 8.19, 0.84], [7.84, 5.62, 8.45], [3.62, 1.23, 8.28], [8.82, 3.4, 1.87], [2.77, 10.55, 2.14], [2.06, 2.89, 5.67], [7.49, 6.37, 3.53], [8.27, 3.38, 5.47], [5.88, 0.73, 0.86]]}}, "density": {"method": "The volume that VASP's r²SCAN+rVV10 gave after the learned potential's quench.", "known_error": "It was 4% from the measured density (root mean square) in 45 oxide glasses and dense films.", "g_per_cm3": 3.5}, "thermal_conductivity": {"method": "Calculated by the harmonic theory of Allen and Feldman, in r²SCAN+rVV10 without spin, by our plane-wave PAW DFT code. That relaxed the cell's atoms again at its volume, to 0.003 eV/Å, and found its force constants by perturbation theory, at 500 eV and Γ. They were interpolated to 4×4×4 wavevectors, with the long-ranged forces of the Born charges. A mode's diffusivity sums its couplings to the others by the heat flux, and we gave that sum's delta function a Gaussian's standard deviation of 1.2 meV, which is four spacings of the lower half of the modes. The modes have Bose–Einstein statistics, and the structure is frozen at every temperature. Anharmonicity, the long free paths of sound waves, any electrons' heat and a film's interfaces are left out.", "known_error": "It usually reads low, and it failed its check on films. For about 55 bulk oxide glasses at room temperature, it gave a median 0.8 of the measured value, and 0.65 to 1.1 for eight in ten. About a quarter of those were measured as diffusivities, which we multiplied by our own heat capacities. For 19 oxide and nitride films the median was 0.8 too, but that range was 0.5 to 1.6, and it predicted the changes between one laboratory's films no better than assuming none. In–Zn and In–Ga–Zn oxides read 0.45 to 0.75, and no oxide of Hf or Zr could be checked. Other temperatures are nearly unchecked, and the cold values can be much lower still, as Si₃N₄'s was at 100 K.", "at_300_k_w_per_m_k": 0.9, "along_x_y_and_z_at_300_k_w_per_m_k": [0.961, 0.79, 0.95], "by_temperature_w_per_m_k": {"100 K": 0.435, "150 K": 0.618, "200 K": 0.745, "250 K": 0.835, "300 K": 0.9, "400 K": 0.984, "500 K": 1.03, "600 K": 1.06}}, "dielectric_response": {"method": "Perturbation theory in r²SCAN+rVV10 by our DFT code, on a shifted 2×2×2 mesh, with the ions' part from the harmonic modes at Γ. One soft mode can dominate that part in a cell.", "known_error": "These weren't themselves checked against measurements. In 356 oxide cells both constants were a median 2% above those of a method in VASP, whose static constant erred by about 25% against measured oxides. That one was 1.6 to 1.8 times too high for five of nine films with much La or Zr, and only 0.4 to 0.6 of the four highest measured constants, those of Nb₂O₅, SrTa₂O₆, LaLuO₃ and a bismuth borate.", "electronic_dielectric_constant": 2.8, "static_dielectric_constant": 8.77, "mean_born_charges_e": {"Al": 2.55, "O": -1.86, "Sr": 2.41}}, "run_times": ["r²SCAN+rVV10 relaxation, perturbation theory with a field and Allen–Feldman sums in our DFT code (101 atoms): 429 s on 16 vCPUs (AMD EPYC)."]}